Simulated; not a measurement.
{"film": "organosilicate glass (SiCOH) with CH₂ as a quarter of its bridges", "gas": "Cl₂", "method": "Plane-wave PAW DFT in VASP 6.6.1, at Γ, in fixed periodic cells with one neutral molecule or atom of the gas. The learned potential PET-MAD-S 1.6, with D3, proposed the sites and paths, and chose the optimiser's steps. Any structure here was then relaxed on r²SCAN+rVV10's own forces, with a cutoff of 400 eV and VASP's standard PAW datasets for most non-metals. Those settings also gave the vibrations, and leave multiple bonds such as N₂'s about 1% too long. Energies are single points at those structures, with more accurate datasets and a cutoff of 600 eV, in r²SCAN+rVV10, rev-vdW-DF2, PBE0-D3(BJ) and r²SCAN. The last lacks long-range dispersion, and any of them may prefer another site or path than the first's. Spin is assumed to be absent. Energies have no zero-point or thermal term, unless they say so.", "cells": "The film is modelled by 5 periodic cells, with no surface, which were chosen from 12 for a low energy and a wide gap. Each was built from chosen groups, with no dangling bond, by Wooten, Winer and Weaire's bond switching on our own rough springs, at a chosen 1.75 g/cm³, so its chemistry is assumed, and a deposited film has more defects. The learned potential PET-MAD-S 1.6 then relaxed each, with or without a brief anneal, and kept whichever of 50 or more local disturbances lowered it, and r²SCAN+rVV10 relaxed it to zero stress. This case tried 5 of them, with their atoms relaxed again in VASP.", "check_against_measurements": "This case has no verdict of its own. r²SCAN+rVV10's medians, with zero-point energy, were compared with measurements by marks that were set beforehand. Plain, melt-quenched amorphous SiO₂ passes, against silica glass. For He, Ne, H₂, O₂, Ar and N₂ the barriers to diffusion are off by 0.11 eV (14%) on average, and the permeabilities, at 200 to 1,000 °C, by a factor of 5. With Kr too, the permeabilities' activation energies are off by 0.16 eV (19%). Ar's barriers are too high, and O₂'s and N₂'s too low. SiO₂ of ordinary density that was built by bond switching is too open: its permeabilities are about 30 times too high, and their activation energies just miss their mark of 25%. A looser set of four barriers to diffusion, whose real films may differ from these cells, is off by 44%, and misses its mark of 35%. He's in amorphous ZrSiO₄ is within 1%, and water's is too low by under 10% in SiO₂ and by about a quarter in porous SiCOH, but H₂'s in hydrogenated carbon is six times too high. Against membranes that probably have pores or defects, with no mark, the activation energies of He and H₂ in SiC:H are six to eight times too high, and in the most methylated SiCOH, He's is about 20% too high and CO₂'s a third of the measured one. So a deposited film may pass a gas far more easily than these cells do.", "known_errors": "These are of the barrier to permeation in r²SCAN+rVV10, with percentages of the values' mean size. A case's cells scatter by 0.42 eV (37%) on average, as a standard deviation, so a median of five is itself rough. In cells of 22 films, nearly all of light elements, eight k-points or single points in a second code (our DFT code) each moved it by under 0.01 eV (under 1%) on average. Relaxing at the final settings moved it by 0.02 eV (1%), mostly through one cell that fell by a fifth. In the learned potential, eight copies of the cell with one molecule lowered it by 0.04 eV (3%) on average, and by up to 0.12 eV, in the 20 that converged. A harder search from another seed gave the same value, to 0.03 eV, in 24 of 28 cells, a lower one in two, a higher one in one, and no path in one. ", "film_alone": {"atoms_in_a_cell": {"Si": 32, "C": 16, "O": 48, "H": 32}, "density_g_per_cm3": 1.84, "median_gap_at_Γ_eV": {"r²SCAN+rVV10": 5.43, "rev-vdW-DF2": 4.61, "PBE0-D3(BJ)": 7.08, "r²SCAN": 5.59}}, "definitions": "A cell's path is the lowest that was found on which the gas can go on without end, in any one direction, through the periodic film. A window is a narrow place between two voids, and a top is a maximum of the energy along a path. The barrier to permeation is the highest top's energy minus the free gas's, and is negative where the whole path lies below that. The barrier to diffusion is that top's energy minus the cell's lowest site's, for a gas that has come to equilibrium among the sites. The gas has to stay whole, with no new covalent bond, though it may bind to a metal's ion, and H₂O, NH₃, HF and H₂ to any cation. Nothing here includes pinholes, cracks, grain boundaries, pores wider than a cell or transport after a reaction, any of which can carry far more in a real film. The potential searched the windows, dropping any hop in which the gas reacts, and it alone shows that a path joins up. DFT converged those of its tops that could be the highest, and their rivals, and then relaxed to both sides of the highest. A ring is a loop of the film's bonds at that top. The gas is followed in straight lines from the top to the minima on both sides, and may cross the smallest ring well before or after the top, which counts only if that ring is still whole. A larger ring is also named if one was found around the gas at the top. A top's lowest vibration is taken for the one along the path, and is left out. The gas's vibrations are harmonic, with the film held. One whose force constant is negative or under 0.05 eV/Å² is listed as soft, and is raised to that wherever it's used. The film's strain energy is that of its atoms as they stand, with the gas taken away, minus the relaxed film's. Two of the film's atoms count as bonded up to 0.33 Å beyond their covalent radii's sum, but not a metal to a metal, Si or Ge, nor two cations that only share an edge. A bond is listed as broken or made only if their distance also changes by more than 0.5 Å.", "cells_with_a_value": 2, "doubts": ["Some of these results are doubtful; see the notes after them."], "median_barrier_to_permeation_eV": {"r²SCAN+rVV10": 2.3, "rev-vdW-DF2": 2.28, "PBE0-D3(BJ)": 2.34, "r²SCAN": 2.76}, "methods_with_dispersion_agree_on_that": {"on_the_sign": true, "spread_eV": 0.06, "as_a_percent_of_r²SCAN+rVV10's": 3}, "median_barrier_to_diffusion_eV": {"r²SCAN+rVV10": 2.83, "rev-vdW-DF2": 2.8, "PBE0-D3(BJ)": 2.82, "r²SCAN": 2.91}, "r²SCAN+rVV10's_medians_with_the_gas's_zero-point_energy_eV": {"permeation": 2.35, "diffusion": 2.85}, "rough_permeability": {"about": "By transition-state theory at each cell's highest top alone: (kT/h) × (q_top/q_gas) × exp(−E/kT) × L²/(3V) ÷ RT. E is the barrier to permeation with no zero-point energy, L the path's repeat and V the cell's volume. q_top is the partition function of the gas's vibrations there, less the lowest, and q_gas the free ideal gas's in a unit volume, both from the bottoms of their wells. Every method takes r²SCAN+rVV10's vibrations. For a dilute gas, the flux through a film is this times the difference in pressure, divided by the thickness. It leaves out other paths and tops, tunnelling, the film's own motion and any change in the film on heating. It's therefore uncertain by a power of ten at best, and by many where the barrier is high, the film is cold or the cells differ. At 25 °C the median cell's lowest site would be half full at about 1e4 Pa, above which the gas isn't dilute and this may not hold.", "median_log10_of_mol_per_m_s_Pa": {"25 °C": {"r²SCAN+rVV10": -56.0, "rev-vdW-DF2": -55.7, "PBE0-D3(BJ)": -56.6, "r²SCAN": -63.7}, "200 °C": {"r²SCAN+rVV10": -41.3, "rev-vdW-DF2": -41.1, "PBE0-D3(BJ)": -41.6, "r²SCAN": -46.1}, "400 °C": {"r²SCAN+rVV10": -33.7, "rev-vdW-DF2": -33.6, "PBE0-D3(BJ)": -34.0, "r²SCAN": -37.1}}, "r²SCAN+rVV10's_in_each_cell": {"25 °C": [-82.6, -29.4], "200 °C": [-58.1, -24.4], "400 °C": [-45.6, -21.8]}}, "by_cell": {"cell 2": {"search": "The potential tried 71 windows and relaxed 7 hops among 38 sites, in 13,396 force calls. The path repeats after 16.9 Å. DFT was run at 4 of its 13 tops, and at 0 of rival paths. It found a dip beside the highest, and so searched on beyond that.", "highest_top": {"energy_above_the_free_gas_eV": {"r²SCAN+rVV10": 3.86, "rev-vdW-DF2": 3.72, "PBE0-D3(BJ)": 3.94, "r²SCAN": 4.34}, "r²SCAN+rVV10": {"zero-point_energy_above_the_free_gas's_eV": 0.05, "gas's_wavenumbers_per_cm": [150, 170, 250, 270, 560], "gas's_bonds_Å": [1.949], "nearest_contacts_Å": "Cl···H 2.37, Cl···O 2.59, Cl···O 2.60, Cl···H 2.64, Cl···O 2.65, Cl···O 2.69", "gas's_Bader_charge": -0.07, "from_its_centre_to_the_untouched_film's_nearest_atom_Å": 1.9, "film's_largest_move_Å": "O 0.98", "film's_strain_energy_eV": 2.23, "film's_bonds_changed": "none", "gas's_atoms_from_its_centre_Å": "Cl 0.36 -0.86 0.27; Cl -0.36 0.86 -0.27", "film's_atoms_within_4_Å_of_that_centre": "H 0.99 1.37 1.62; O -2.42 -0.80 -0.36; O -1.40 -0.35 2.24; O 1.50 -0.37 -2.39; O 2.80 0.53 -0.32; Si -2.62 -0.23 1.15; O -1.18 -0.66 -2.72; C 1.23 0.99 2.61; Si 2.66 -0.75 -1.34; Si 0.01 -0.33 3.14; O 1.28 2.87 -0.38; O 2.34 -2.23 -0.69; Si -2.51 -1.14 -1.94; H 2.20 0.49 2.51; Si 0.24 -0.36 -3.41; O -3.05 1.33 0.98; O -0.22 -3.34 -0.96; H -1.68 2.34 -2.02; Si 2.74 2.17 -0.44; C -1.73 3.03 -1.16; O 0.89 -1.75 3.14; Si -0.08 3.75 -0.56; Si 1.37 -3.55 -0.70"}}, "barrier_to_diffusion_eV": {"r²SCAN+rVV10": 4.38, "rev-vdW-DF2": 4.18, "PBE0-D3(BJ)": 4.4, "r²SCAN": 4.45}, "the_step_across_that_top_in_r²SCAN+rVV10": {"gas's_move_Å": 2.5, "film's_largest_move_Å": 1.0, "smallest_ring_found_that_the_gas_passes_through": "Si₈CO₇", "top_above_the_minima_on_its_two_sides,_at_the_relaxations'_settings_eV": [0.01, 0.98]}}, "cell 4": {"search": "The potential tried 72 windows and relaxed 57 hops among 44 sites, in 32,823 force calls. The path repeats after 16.8 Å. DFT was run at 5 of its 13 tops, and at 0 of rival paths.", "highest_top": {"energy_above_the_free_gas_eV": {"r²SCAN+rVV10": 0.74, "rev-vdW-DF2": 0.85, "PBE0-D3(BJ)": 0.74, "r²SCAN": 1.17}, "r²SCAN+rVV10": {"zero-point_energy_above_the_free_gas's_eV": 0.04, "gas's_wavenumbers_per_cm": [120, 160, 170, 180, 550], "gas's_bonds_Å": [1.974], "nearest_contacts_Å": "Cl···H 2.40, Cl···H 2.56, Cl···O 2.79, Cl···O 2.90, Cl···O 2.91, Cl···O 2.91", "gas's_Bader_charge": 0.0, "from_its_centre_to_the_untouched_film's_nearest_atom_Å": 1.45, "film's_largest_move_Å": "H 1.13", "film's_strain_energy_eV": 0.51, "film's_bonds_changed": "none", "gas's_atoms_from_its_centre_Å": "Cl 0.52 -0.40 -0.74; Cl -0.52 0.40 0.74", "film's_atoms_within_4_Å_of_that_centre": "H -1.06 -2.01 0.05; H 1.18 2.23 0.15; O 2.59 -0.54 1.29; C 2.19 2.06 -0.23; C -0.80 -2.88 0.66; O -1.59 2.23 -1.39; H 0.22 -3.16 0.38; O -1.19 0.19 -3.01; O 0.64 -1.58 2.76; Si -0.86 1.77 -2.76; Si -0.78 -2.28 2.41; Si 3.21 0.90 0.81; Si 2.15 1.79 -2.05; O 0.68 2.10 -2.68; O -1.97 -1.20 2.68; O 2.56 0.28 -2.52; O -3.25 1.55 0.57; Si 2.23 -1.31 2.68; Si -3.11 1.82 -1.02; Si -2.68 -0.47 -2.90; O -2.57 -1.97 -2.34"}}, "barrier_to_diffusion_eV": {"r²SCAN+rVV10": 1.28, "rev-vdW-DF2": 1.41, "PBE0-D3(BJ)": 1.24, "r²SCAN": 1.37}, "the_step_across_that_top_in_r²SCAN+rVV10": {"gas's_move_Å": 2.7, "film's_largest_move_Å": 1.6, "smallest_ring_found_that_the_gas_passes_through": "Si₈CO₇", "top_above_the_minima_on_its_two_sides,_at_the_relaxations'_settings_eV": [0.59, 0.16]}}}, "notes_on_the_results": {"doubts": ["The gas broke up or bonded to the film in 186 of the learned potential's 856 relaxations to a site. Those runs are left out. Many starts force it into tight places, so that share isn't a likelihood. Such a reaction could hold it more tightly, or carry it through in another form. A path also has to go round any hop in which it reacts, which can make the barrier far higher.", "There is no value in cells 1, 3 and 5. The learned potential found no endless path on which the gas that it was shown stays whole, so DFT had none to try.", "A cell with no path may be one of the higher ones, which would leave the medians too low.", "In cell 2, r²SCAN+rVV10 confirmed no saddle at 1 of the path's tops, and slid well aside and below the proposal there, so the value may be too low."]}, "run_times": ["r²SCAN+rVV10 relaxation and vibrations of the free gas, in VASP (2 atoms): 328 s on 16 vCPUs (AMD EPYC).", "single points in r²SCAN+rVV10, then rev-vdW-DF2, then r²SCAN, then PBE0-D3(BJ), in VASP, 13 runs (2 to 130 atoms): 321 to 1,936 s each on 16 vCPUs (AMD EPYC, Intel Xeon).", "r²SCAN+rVV10 relaxation of the film alone, in VASP, 7 runs (128 atoms): 177 to 522 s each on 16 vCPUs (AMD EPYC, Intel Xeon).", "the search for sites and paths with the learned potential PET-MAD-S 1.6, 5 runs (130 atoms): 1,046 to 4,798 s each on 16 vCPUs (AMD EPYC, Intel Xeon).", "r²SCAN+rVV10 relaxation of the gas at a site, in VASP, 18 runs (130 atoms): 186 to 609 s each on 16 vCPUs (AMD EPYC, Intel Xeon).", "single points in r²SCAN+rVV10, in VASP, 7 runs (128 atoms): 267 to 434 s each on 16 vCPUs (AMD EPYC).", "r²SCAN+rVV10 vibrations of the gas in the held film, in VASP, 7 runs (130 atoms): 594 to 939 s each on 16 vCPUs (AMD EPYC, Intel Xeon).", "r²SCAN+rVV10 search for the saddle at a top, in VASP, 10 runs (130 atoms): 391 to 3,018 s each on 16 vCPUs (AMD EPYC, Intel Xeon).", "r²SCAN+rVV10 relaxations from both sides of the highest top, in VASP, 2 runs (130 atoms): 1,665 to 1,836 s each on 16 vCPUs (AMD EPYC)."]}